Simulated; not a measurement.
{"formula": "Ba2YBiO6", "space_group": "R-3", "property": "infrared spectrum", "method": {"name": "r²SCAN, from the harmonic vibrations at Γ and the Born charges", "program": "dft", "known_error": "In our tests of r²SCAN on 200 measured infrared and Raman lines of 41 crystals, half of the frequencies were within 1.6% and nine in ten within 7%, soft ones worst, but no intensity was compared with a measurement."}, "notes": ["By symmetry, the optical modes are 4Ag + 4Eg, seen in Raman spectra alone; and 5Au + 5Eu, seen in infrared spectra alone.", "Only a few kinds of bond are examined in naming a mode's motion, so it may also stretch others.", "The lines are at their harmonic, transverse frequencies. Stability away from Γ wasn't calculated. Intensities are areas, averaged over directions and for a mole of the formula as it's written. A relative one has the largest as 100, and is null where symmetry forbids the line. Brackets give the direction of the field that is absorbed. Only the main shares of the kinetic energy are given.", "The values leave out spin–orbit coupling.", "The remaining notes are on the crystal's structure and ground state.", "The gap in r²SCAN is typically 20 to 30% too narrow, by our tests."], "caution": "Some of these results are doubtful; see the notes after them.", "values": {"infrared_active_lines": 10, "strongest_line_cm-1": 552, "its_intensity_km_per_mol": 2189, "total_intensity_km_per_mol": 8434, "highest_polar_longitudinal_frequency_cm-1": 652, "lines": [{"frequency_cm-1": 19, "symmetry": "Eg", "relative_intensity": null, "raman_active": true, "kinetic_energy": "O 92%"}, {"frequency_cm-1": 88, "symmetry": "Ag", "relative_intensity": null, "raman_active": true, "kinetic_energy": "Ba 98%"}, {"frequency_cm-1": 89, "symmetry": "Au (∥ c)", "relative_intensity": 17, "raman_active": false, "kinetic_energy": "Ba 56%, O 21%, Bi 19%"}, {"frequency_cm-1": 108, "symmetry": "Eg", "relative_intensity": null, "raman_active": true, "kinetic_energy": "Ba 92%"}, {"frequency_cm-1": 110, "symmetry": "Eu (⊥ c)", "relative_intensity": 24, "raman_active": false, "kinetic_energy": "Ba 57%, Bi 23%, O 16%"}, {"frequency_cm-1": 147, "symmetry": "Ag", "relative_intensity": null, "raman_active": true, "kinetic_energy": "O 100%"}, {"frequency_cm-1": 194, "symmetry": "Eu (⊥ c)", "relative_intensity": 5, "raman_active": false, "kinetic_energy": "O 93%"}, {"frequency_cm-1": 212, "symmetry": "Au (∥ c)", "relative_intensity": 38, "raman_active": false, "kinetic_energy": "Y 58%, O 39%"}, {"frequency_cm-1": 217, "symmetry": "Eu (⊥ c)", "relative_intensity": 64, "raman_active": false, "kinetic_energy": "Y 62%, O 31%"}, {"frequency_cm-1": 241, "symmetry": "Au (∥ c)", "relative_intensity": 13, "raman_active": false, "kinetic_energy": "O 73%, Bi 21%"}, {"frequency_cm-1": 251, "symmetry": "Au (∥ c)", "relative_intensity": 4, "raman_active": false, "kinetic_energy": "O 56%, Bi 26%, Y 19%"}, {"frequency_cm-1": 261, "symmetry": "Eu (⊥ c)", "relative_intensity": 66, "raman_active": false, "kinetic_energy": "O 50%, Bi 34%, Y 16%"}, {"frequency_cm-1": 318, "symmetry": "Ag", "relative_intensity": null, "raman_active": true, "kinetic_energy": "O 98%"}, {"frequency_cm-1": 335, "symmetry": "Eg", "relative_intensity": null, "raman_active": true, "kinetic_energy": "O 99%"}, {"frequency_cm-1": 523, "symmetry": "Eg", "relative_intensity": null, "raman_active": true, "kinetic_energy": "O 100%", "motion": "stretches Bi–O and Y–O"}, {"frequency_cm-1": 544, "symmetry": "Au (∥ c)", "relative_intensity": 53, "raman_active": false, "kinetic_energy": "O 96%", "motion": "stretches Bi–O and Y–O"}, {"frequency_cm-1": 552, "symmetry": "Eu (⊥ c)", "relative_intensity": 100, "raman_active": false, "kinetic_energy": "O 96%", "motion": "stretches Bi–O and Y–O"}, {"frequency_cm-1": 691, "symmetry": "Ag", "relative_intensity": null, "raman_active": true, "kinetic_energy": "O 100%", "motion": "stretches Bi–O and Y–O"}]}, "structure": {"cell": {"a": 6.09, "c": 14.818}, "sites": [["Ba", "6c", 0, 0, 0.2505], ["Y", "3a", 0, 0, 0], ["Bi", "3b", 0, 0, 0.5], ["O", "18f", 0.011, 0.4622, 0.2479]], "relaxed_in": "r²SCAN", "starting_structure": "a calculated one from the Alexandria database"}, "ground_state": {"method": "r²SCAN", "program": "dft", "energy_above_hull_meV_per_atom": 0, "magnetic_order": "none"}, "notes_on_the_results": {"notes": ["The Born charges, as means over directions and each element's atoms, are 2.69 for Ba, 4.48 for Y, 4.85 for Bi and −2.45 for O. A line's dipole needn't follow from the mean Born charges, since their principal values run from −3.46 to −1.89 for O.", "The lowest vibration at Γ, at 19 cm⁻¹, is too near zero to tell whether the crystal would distort."]}, "run_times": {"this_property": ["r²SCAN DFPT Γ-point phonons, permittivity and Born charges with their ground state (10 atoms, 98 k-points, further k-points of its own for the field's response): 20 s on 16 vCPUs (AMD EPYC)."]}}